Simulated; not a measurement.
{"property": "adsorption energy", "adsorbate": "ZnEt2", "adsorbate_name": "diethylzinc", "adsorbate_formula": "C4H10Zn", "surface": "bare α-MoO₃(010)", "series": ["Adsorption of ZnEt2 on bare oxides, changing the oxide"], "definition": "The energy of the slab with one adsorbate, less those of the relaxed clean slab and the free adsorbate, so that a negative one means binding. It has no zero-point, thermal or spin–orbit term.", "method": "Plane-wave PAW DFT, with a dipole correction and Gaussian smearing of 0.01 eV, extrapolated to none. r²SCAN+rVV10 relaxed the slabs at a cutoff of 570 eV with a shifted 2×2 mesh. rev-vdW-DF2, RPBE-D3 and HSE06-D3 are self-consistent single points on those structures, at 510 eV. D3 is the dftd3 library's, with zero damping for RPBE and Becke–Johnson damping for HSE06. The free adsorbate is in a box, at Γ, relaxed from a conformer that the learned potential OrbMol chose. The DFT code's cutoffs are the middle of a smooth edge, and its single points have its search for lower electronic states. Its runs with the adsorbate are spin-polarised, with a free moment. This state may have a partly filled band, so it and the clean slab also had single points with a shifted 4×4 mesh. Those move its energy in r²SCAN+rVV10 only by 0.01 eV (1% of the first value), and the first mesh's values are kept.", "slab": "The slab was cut from the bulk crystal, with one double layer of octahedra, of which the lower Mo and two in three of their O are held. Its cell has 54 O and 18 Mo, and one adsorbate on one side, which is 0.77 per nm².", "search": "The learned potential PET-MAD with D3 and another learned potential proposed poses from 240 starts and 48 further moves. DFT took a few steps in 10 trials, and went on to relax 4. The search was for the whole molecule, and didn't look for its reactions, whose products may lie much lower. Starts were put in contact, so a barrier may lie between the gas and a structure here.", "known_errors": "Against 25 measured energies of small molecules on bare MgO, TiO₂ and ZnO, r²SCAN+rVV10 passed our check. It missed them by 0.12 eV on average (20% of their mean), always binding too strongly, and changes between like cases by 0.08 eV (23%). The other methods' errors in the energies were 9% in rev-vdW-DF2, 17% in RPBE-D3, 24% in HSE06-D3 and 19% in ωB97M-V. None of those adsorbates had Zn, so this case counts as unchecked. In 76 adsorptions of molecules on silicon and, less often, its oxide and nitride, mostly weak ones, the mean differences from our values corrected to CCSD(T) were 8% (0.05 eV) for r²SCAN+rVV10, 10% for rev-vdW-DF2, 12% for ωB97M-V, 15% for RPBE-D3 and 17% for HSE06-D3. In 70 random cases, two searches that were at least as thorough as this one differed by over 0.05 eV in five (by up to 1.2 eV, or about 50%), and in a sixth only one of them found a minimum with the molecule whole. So a lower structure is missed in a few per cent or more. In 25 cases, 1.3 to 2 times the area moved the energy by 0.02 eV on average (1%), and 0.19 at most. In 27 cases on nine crystalline faces, a slab half as thick again moved it by 0.01 eV on average (1%) and 0.08 at most, but on rutile TiO₂(110) the thickness moved it by up to 0.3 eV (12%).", "notes": ["The face's indices are those of the setting Pbnm. The slab is one sheet, which is too thin for a step that removes Mo."], "doubts": ["Some of these results are doubtful; see the notes after them."], "adsorption_energy_eV": {"r²SCAN+rVV10": -0.96, "rev-vdW-DF2": -0.75, "RPBE-D3": -0.56, "HSE06-D3": -0.46}, "agreement": "The 4 functionals agree on the sign. They span 0.50 eV, or 52% of r²SCAN+rVV10's value.", "lower_product_from_another_start": {"about": "So in r²SCAN+rVV10 the whole adsorbate is at best metastable. The barrier to this wasn't calculated and may be high, and other products may lie lower.", "mesh": "This state may have a partly filled band, so it and the clean slab also had single points with a shifted 4×4 mesh. Those raise its energy in r²SCAN+rVV10 by 0.07 eV (3% of the first value), and give the values here.", "binding": "It is split into Zn (bonded to the surface's O) and C4H10 (with no bond to the surface). Within the adsorbate 2 Zn–C bonds opened and 1 C–C bond formed.", "energy_from_the_same_zero_eV": {"r²SCAN+rVV10": -2.28, "rev-vdW-DF2": -1.97, "RPBE-D3": -1.71, "HSE06-D3": null}, "why_null": {"HSE06-D3": "It was run only on the first mesh, which is too coarse for this state."}, "the_same_on_the_first_mesh_which_is_too_coarse_eV": {"r²SCAN+rVV10": -2.35, "rev-vdW-DF2": -2.03, "RPBE-D3": -1.78, "HSE06-D3": -1.82}}, "log10_of_the_desorption_rate_per_s": {"about": "Only an estimate, which takes the binding energy for the barrier. Its prefactor of 1e16 per second is assumed, and could be off by two or three powers of ten. Each 0.1 eV of error in the energy is about another, and r²SCAN+rVV10 mostly binds too strongly, so the true rate is probably higher, and may lie outside the range. A reaction may come first.", "150 °C": {"r²SCAN+rVV10": 5, "range_over_the_functionals": [5, 11]}, "300 °C": {"r²SCAN+rVV10": 8, "range_over_the_functionals": [8, 12]}}, "in_r²SCAN+rVV10": {"geometry": {"about": "A bond here is a distance within 0.4 Å of the sum of two covalent radii, or 0.3 Å with H.", "binding": "Its Zn is bonded to 2 O of the surface.", "bonds_to_the_surface": {"adsorbate Zn (which had bonds to 2 C) to surface O (which had bonds to 1 Mo)": {"ang": [2.07, 2.1], "bond_index_ICOBI": [0.12, 0.11]}}, "height_of_its_lowest_Zn_over_the_outermost_O_ang": 1.26, "its_most_changed_bonds_free_and_adsorbed_ang": {"Zn–C": [[1.93, 2.041], [1.93, 2.02]], "C–C": [[1.534, 1.498], [1.534, 1.503]]}, "angles_free_and_adsorbed_deg": {"at its bonded Zn": [[179.8], [118.9]]}, "largest_move_in_the_slab_but_for_H_ang": {"O": 0.34}, "shortest_distance_to_its_periodic_images_ang": 5.18}, "parts_of_the_energy_eV": {"straining_the_slab": 0.55, "straining_the_adsorbate": 1.33, "between_its_periodic_images_without_the_slab": 0.0, "joining_the_two_in_those_shapes": -2.84}, "rVV10's_term_within_the_whole_eV": -0.35, "bader_charges_e": {"net_on_the_adsorbate's_atoms": 0.88, "at_its_closest_bonds_before_and_after": {"adsorbate Zn (which had bonds to 2 C)": [0.78, 1.02], "surface O (which had bonds to 1 Mo)": [-0.7, -0.91]}}, "dipole_of_the_free_adsorbate_debye": 0.04, "shift_of_the_vacuum_level_on_adsorption_eV": -1.2, "moments_muB": {"free_adsorbate": 0.0, "clean_slab": 0.0, "slab_with_the_adsorbate": 0.0, "of_which_on_the_adsorbate_by_hirshfeld": 0.96, "largest_on_an_atom_of_the_slab": {"Mo": -0.13}}, "other_relaxed_structures_on_the_first_mesh": [{"binding": "Its Zn is bonded to 2 O of the surface.", "closest_bonds": ["adsorbate Zn (which had bonds to 2 C) to surface O (which had bonds to 1 Mo), 2.07 Å", "adsorbate Zn (which had bonds to 2 C) to surface O (which had bonds to 1 Mo), 2.09 Å"], "moment_muB": 2.0, "energy_from_the_same_zero_eV": -0.93}], "structure": {"about": "In Å, from the slab's nearest atom, with z along the outward normal.", "cell_ang": [[11.036, 0.0, 0.0], [0.0, 11.71, 0.0], [0.0, 0.0, 30.0]], "adsorbate": ["Zn -0.02 1.65 1.26", "C 1.95 3.13 2.85", "C 1.77 1.78 2.22", "H 2.98 3.23 3.22", "H 1.80 3.94 2.15", "H 1.29 3.28 3.71", "H 1.78 0.93 2.91", "H 2.39 1.59 1.35", "C -1.88 3.25 2.85", "C -1.73 1.85 2.32", "H -1.80 4.00 2.06", "H -2.87 3.38 3.30", "H -1.14 3.48 3.62", "H -1.71 1.08 3.08", "H -2.43 1.60 1.52"], "nearest_atoms_of_the_slab": ["O 0.00 0.00 0.00", "O 0.01 3.27 -0.08", "O 3.67 -0.31 0.01", "O 3.66 3.57 0.00", "O -3.65 -0.31 0.01", "O -3.64 3.56 0.00", "O 0.01 1.57 -2.09", "O 3.66 1.58 -1.88", "Mo 0.01 -0.13 -1.72", "O -3.65 1.57 -1.88", "Mo 0.01 3.72 -1.75", "Mo 3.69 -0.19 -1.66", "Mo -3.67 -0.20 -1.65"]}}, "orbital_levels_from_the_vacuum_eV": {"about": "A thin slab's edges differ from a thick crystal's, and may be those of either face. An empty level within 1.2 eV of the vacuum is left out.", "r²SCAN+rVV10": {"clean_slab_over_the_whole_zone": {"highest_filled": -8.9, "lowest_empty": -6.58}, "free_adsorbate": {"highest_filled": -5.64}, "clean_slab_on_the_mesh": {"highest_filled": -9.01, "lowest_empty": -6.4}, "with_the_adsorbate_on_the_mesh": {"highest_filled": -5.52, "lowest_empty": -5.25, "shares_of_those_on_the_adsorbate": [0.01, 0.01]}}, "HSE06": {"clean_slab_over_the_whole_zone": {"highest_filled": -9.62, "lowest_empty": -6.35}, "free_adsorbate": {"highest_filled": -6.17}, "clean_slab_on_the_mesh": {"highest_filled": -9.74, "lowest_empty": -6.15}, "with_the_adsorbate_on_the_mesh": {"highest_filled": -5.63, "lowest_empty": -5.07, "shares_of_those_on_the_adsorbate": [0.01, 0.0]}}}, "notes_on_the_results": {"doubts": ["In r²SCAN+rVV10, the DFT code gave the warning unconfirmed_state for the slab with the adsorbate.", "In rev-vdW-DF2, the DFT code gave the warning unconfirmed_state for the slab with the adsorbate.", "In RPBE, the DFT code gave the warning unconfirmed_state for the slab with the adsorbate.", "In HSE06, the DFT code gave the warnings gap_may_close and unconfirmed_state for the slab with the adsorbate.", "With the adsorbate the slab has little or no gap in r²SCAN+rVV10, so the energy may depend more than usual on the cell, the mesh and the functional.", "In the product from another start the highest filled level lies on the slab, and in HSE06 is 2.9 eV above that of the clean one, when both are counted from the vacuum on the slab's far side. That is close to the clean one's gap on the relaxations' mesh (3.6 eV), given that a transfer of charge also shifts the bands. So electrons have probably gone into the slab's conduction band. That energy may then depend more than usual on the coverage and the functional, and a self-trapped state, which could be lower, wasn't searched for."]}, "runs_below": "They are those on the slab with its adsorbate, and any that ran out of memory. The references' had like inputs, and are left out with their warnings. The first steps were stopped after six on purpose, which the DFT code can call a failure.", "run_times": ["run in the DFT code that needed more memory, 5 runs: 34 to 2,767 s each on 8 vCPUs (AMD EPYC, Intel Xeon).", "relaxations with a learned potential, and not DFT (87 atoms): 43 s on one shared H100.", "search for poses with the learned potential PET-MAD-S 1.6.0 and D3 (87 atoms): 1,089 s on 16 vCPUs (AMD EPYC).", "r²SCAN+rVV10 first steps from several poses in the DFT code, 3 runs (87 atoms): 1,314 to 2,483 s each on 8 vCPUs (Intel Xeon).", "r²SCAN+rVV10 relaxation, 6 runs (87 atoms): 287 to 2,105 s each on 8 vCPUs (AMD EPYC, Intel Xeon).", "r²SCAN+rVV10 single point, 6 runs (87 atoms): 439 to 3,017 s each on 16 vCPUs (AMD EPYC, Intel Xeon).", "rev-vdW-DF2 and RPBE single points (87 atoms): 1,025 s on 16 vCPUs (AMD EPYC).", "run in the DFT code that needed more memory: 3,586 s on 16 vCPUs (AMD EPYC).", "HSE06 single point (87 atoms): 2,183 s on 32 vCPUs (Intel Xeon).", "rev-vdW-DF2 and RPBE single points (87 atoms): 258 s on 8 vCPUs (Intel Xeon).", "HSE06 single point (87 atoms): 493 s on 16 vCPUs (AMD EPYC).", "ωB97M-V single point (87 atoms): 4,898 s on 16 vCPUs (Intel Xeon).", "r²SCAN+rVV10 single point (87 atoms): 744 s on 32 vCPUs (Intel Xeon).", "rev-vdW-DF2 single point (87 atoms): 153 s on 16 vCPUs (Intel Xeon).", "RPBE single point (87 atoms): 125 s on 16 vCPUs (Intel Xeon)."]}